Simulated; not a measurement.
{"property": "core-level binding energies and their shifts (XPS)", "surface": "amorphous SiO₂ with 4.1 OH per nm²", "species": "What this step leaves on the surface.", "step": "First ligand exchange, on amorphous SiO₂ with 4.1 OH per nm²: SiMe₃(NC₄H₈) binds at O–H and loses Me as CH₄", "equation": "O–H* + SiMe₃(NC₄H₈) → O–SiMe₂(NC₄H₈)* + CH₄", "notation": "A star marks what is bound to the surface. Me is methyl and NC₄H₈ is pyrrolidino.", "molecules": ["SiMe₃(NC₄H₈), trimethyl(pyrrolidino)silane", "CH₄, methane"], "structure_from": "r²SCAN+rVV10 in our DFT code relaxed it, after a search with a learned potential. In that functional the step's energy is -2.32 eV, where a negative one is downhill. That doesn't show that the step occurs, and the product may have lower forms.", "series": ["Core levels after a step on several surfaces: SiMe₃(NC₄H₈) binds at X–H and loses Me as CH₄, changing the surface", "Core levels after a step on amorphous SiO₂ with 4.1 OH per nm²: a precursor of Si binds at O–H and loses Me as CH₄, changing the rest of the precursor", "Core levels after a step on amorphous SiO₂ with 4.1 OH per nm²: SiMe₃(NC₄H₈) binds at O–H and loses L as HL, changing which ligand L reacts"], "slab": "The slab was cut from a glass that the learned potential PET-MAD-S 1.6 quenched from the melt, and that r²SCAN+rVV10 relaxed to zero stress. Its lower part is held, and the cut bonds there are capped with H or OH. That potential chose which silanols to condense, and annealed the top, and r²SCAN+rVV10 then chose among several forms. Here its cell has 60 O, 30 Si, 25 H, 6 C and N in all, on 1.45 nm², which makes 0.69 of the added species per nm². This is one patch of 1.5 nm² of one glass, whose sites differ from each other and from other patches'. It has strained small rings, and hollows about 5 Å deep. The clean face is metastable, as a rearranged form of a slab of 101 atoms lies about 1.6 eV lower in r²SCAN+rVV10.", "definition": "A binding energy is the energy that takes one electron out of that atom's core shell, with the other electrons relaxed and the nuclei held, as in the main line of an X-ray photoelectron spectrum (XPS). It counts from the clean face's vacuum level, with the substrate's own lines held where they are on the clean face, as spectra are aligned in practice. A measured spectrum counts from the sample's Fermi level, and so lies several eV lower, so it's the distances between the lines here, the substrate's included, that compare with one. A shift is this line less the other, so that a positive one is a higher binding energy. Its initial-state part is the change in the depth of the shell's Kohn–Sham level without a hole, and its final-state part is the rest, which is negative where the hole is better screened. Satellites, multiplets and vibrations are left out.", "method": "Plane-wave PAW DFT in VASP 6.6.1, in r²SCAN, HSE06 and PBEsol, all on that one structure, with a cutoff of 450 eV, real-space projectors, Gaussian smearing of 0.05 eV, the Γ point, and the Coulomb kernel cut off across the vacuum. The PAW files are O, Si_GW, H, C and N_GW. Each energy is the difference of two self-consistent total energies, with and without the hole (ΔSCF). The hole is spherical and has no spin, and the rest of the core is frozen. The runs have no spin. The electron leaves the slab. Our own classical correction turns the thin slab, with a hole in every cell, into a thick solid with one hole. It treats the hole as a charge in a layered dielectric (after Komsa and Pasquarello, Phys. Rev. Lett. 110, 095505, 2013), whose permittivity is the slab's own answer to a field in r²SCAN. With a hole the bands' fillings are held, with few or no empty bands, so VASP's warnings of too few bands and of their order are expected. The energy is minimised until a step gains under 3 meV, or for at most 16 steps (twice, if those still gain over 30), in PBEsol from the ground state's orbitals, and then in each other functional from the last one's. That aims at the state which grows out of the ground state, though where the hole pulls an empty level down, electrons can drift into it. Charges are Bader's, from critic2, and count the hole's own. They're only a rough guide to a shift, since a hole makes its atom's basin swell, and the border between two atoms of one element moves easily. So a species' gain of Bader electrons overstates what the hole draws from the slab, most of all where its atom is bonded to the surface. A bond here is a distance within about 0.4 Å of the sum of two covalent radii. For H that is 0.3 Å, so a line's fragment may be named without an H that bridges to the surface.", "scale": "The calculation gives only differences, so each functional is made to match one measured line of each element, which no shift depends on: Si 2p3/2 at 107.1 eV in SiH4 gas (our estimate from the 107.3 eV that Ozaki et al., 2016 give for Si 2p, which we take for the doublet's centre); N 1s at 405.52 eV in NH3 gas (as given by Jana and Herbert, 2023); C 1s at 290.84 eV in CH4 gas (as given by Wang and Chong, 2025); O 1s at 539.9 eV in H2O gas (as given by Ozaki et al., 2016).", "known_errors": "Our lab check was on OH, water and small molecules on oxides, half of them on TiO₂. r²SCAN missed 14 measured shifts between two lines of one element in one sample by 0.30 eV on average, or 11% of their mean size (HSE06 by 0.31 eV and PBEsol by 0.29 eV), and by 1.1 at most, and had the right sign in 14 of the 14 of 0.2 eV or more. It missed 4 distances between lines of unlike elements by 0.34 eV on average, or 0.16% (HSE06 by 0.26 eV and PBEsol by 0.53 eV), and by 0.5 at most. That met our own marks. It had no case like this one, with such a species on this sort of substrate, so these values' errors may be larger. On the molecules by which we chose the PAW files, r²SCAN's shifts differed on average from those of all-electron PySCF, whose whole core relaxes, by 0.18 eV for Si (7%; 6 molecules; 0.11 eV in the final-state part alone), 0.04 eV for N (1%; 8 molecules; 0.02 eV in the final-state part alone), 0.05 eV for C (1%; 10 molecules; 0.03 eV in the final-state part alone) and 0.03 eV for O (2%; 8 molecules; 0.05 eV in the final-state part alone). In tests on a few insulators and semiconductors, a line moved by 0.03 eV on average and 0.16 at most with the holes twice as far apart, at the same coverage (21 holes, in PBEsol); by 0.03 eV on average and 0.10 at most with a thicker slab (9 holes, in PBEsol); by 0.01 eV on average and 0.08 at most with a finer k-mesh (15 holes, in PBEsol); by 0.03 eV on average and 0.13 at most with a cutoff of 600 eV and exact projectors (9 holes, in r²SCAN). Between our thin slabs of one compound, the distance of the substrate's own lines from each other varies by up to about 0.4 eV (0.7 in SrTiO₃). No shift of a surface species from a free molecule was checked against measurements, and such a one also has the error of the face's vacuum level. The lines are for this coverage, and include the field of the species in the other cells. In three PBEsol tests outside metals, a quarter of the coverage moved a line by 0.14 to 0.37 eV, or 14 to 27% of the species' change to the vacuum level. A line also depends on its structure: bonds 0.02 Å shorter moved one molecule's Hf 4f by 0.22 eV.", "substrate": {"about": "Its own lines are of a hole on one atom near the clean slab's middle, which is only 5 Å under its outermost atoms, moved by their initial-state shifts to the mean of that element's atoms there.", "binding_energy_eV": {"Si 2p3/2": {"r²SCAN": 108.86, "HSE06": 108.91, "PBEsol": 108.59}, "O 1s": {"r²SCAN": 538.2, "HSE06": 538.17, "PBEsol": 538.16}}, "standard_deviation_of_those_atoms'_levels_in_r²SCAN_eV": {"Si": 0.18, "O": 0.16}, "electronic_permittivity_in_the_slab's_middle_in_r²SCAN": 2.3, "change_of_the_vacuum_level_from_the_clean_face's_in_r²SCAN_eV": -0.37}, "lines": [{"line": "Si 2p3/2", "atom": "Si1", "which_is": "Si in C6H14NSi, bonded to N and 2 C, and to O of the surface", "atoms_like_it_with_itself": 1, "bond_lengths_ang": {"N": [1.76], "C": [1.85, 1.86], "surface O": [1.64]}, "height_over_the_clean_face's_outermost_heavy_atom_ang": 0.9, "binding_energy_eV": {"r²SCAN": 107.02, "HSE06": 107.06, "PBEsol": 106.93}, "shifts": [{"from": "the substrate's own line", "eV": {"r²SCAN": -1.84, "HSE06": -1.85, "PBEsol": -1.65}, "initial-state_part_in_r²SCAN_eV": -1.61, "final-state_part_in_r²SCAN_eV": -0.23}, {"from": "free SiMe3(NC4H8)'s Si bonded to N and 3 C", "eV": {"r²SCAN": 1.32, "HSE06": 1.33, "PBEsol": 1.23}, "initial-state_part_in_r²SCAN_eV": 1.77, "final-state_part_in_r²SCAN_eV": -0.45}], "in_r²SCAN": {"bader_charge_without_and_with_the_hole_e": [2.97, 2.49], "species'_gain_of_bader_electrons_with_the_hole": 0.21, "correction_for_the_hole's_images_already_included_eV": 2.45}}, {"line": "N 1s", "atom": "N2", "which_is": "N in C6H14NSi, bonded to 2 C and Si", "atoms_like_it_with_itself": 1, "bond_lengths_ang": {"C": [1.49, 1.5], "Si": [1.76]}, "hydrogen_bonds": ["accepted from O, 1.60 Å from the H"], "height_over_the_clean_face's_outermost_heavy_atom_ang": 0.3, "binding_energy_eV": {"r²SCAN": 404.2, "HSE06": 404.26, "PBEsol": 404.34}, "shifts": [{"from": "free SiMe3(NC4H8)'s N bonded to 2 C and Si", "eV": {"r²SCAN": 0.87, "HSE06": 0.9, "PBEsol": 0.84}, "initial-state_part_in_r²SCAN_eV": 1.64, "final-state_part_in_r²SCAN_eV": -0.77}], "in_r²SCAN": {"bader_charge_without_and_with_the_hole_e": [-1.46, -1.3], "species'_gain_of_bader_electrons_with_the_hole": 0.14, "correction_for_the_hole's_images_already_included_eV": 2.39}}, {"line": "C 1s", "atom": "C3", "which_is": "C in C6H14NSi, bonded to 2 H, N and C", "atoms_like_it_with_itself": 2, "bond_lengths_ang": {"H": [1.09, 1.1], "N": [1.5], "C": [1.53]}, "height_over_the_clean_face's_outermost_heavy_atom_ang": -0.9, "binding_energy_eV": {"r²SCAN": 291.01, "HSE06": 291.06, "PBEsol": 290.98}, "shifts": [{"from": "free SiMe3(NC4H8)'s C bonded to 2 H, N and C", "eV": {"r²SCAN": -0.01, "HSE06": 0.01, "PBEsol": -0.07}, "initial-state_part_in_r²SCAN_eV": 0.84, "final-state_part_in_r²SCAN_eV": -0.85}], "in_r²SCAN": {"bader_charge_without_and_with_the_hole_e": [0.3, -0.78], "species'_gain_of_bader_electrons_with_the_hole": 0.08, "range_of_the_like_atoms'_initial-state_shifts_from_this_one_eV": [0.0, 0.13], "correction_for_the_hole's_images_already_included_eV": 2.32}}, {"line": "C 1s", "atom": "C4", "which_is": "C in C6H14NSi, bonded to 3 H and Si", "atoms_like_it_with_itself": 2, "bond_lengths_ang": {"H": [1.09, 1.09, 1.09], "Si": [1.85]}, "height_over_the_clean_face's_outermost_heavy_atom_ang": 1.9, "binding_energy_eV": {"r²SCAN": 289.91, "HSE06": 289.94, "PBEsol": 289.92}, "shifts": [{"from": "free SiMe3(NC4H8)'s C bonded to 3 H and Si", "eV": {"r²SCAN": 0.33, "HSE06": 0.35, "PBEsol": 0.29}, "initial-state_part_in_r²SCAN_eV": 0.88, "final-state_part_in_r²SCAN_eV": -0.55}], "in_r²SCAN": {"bader_charge_without_and_with_the_hole_e": [-0.7, -1.4], "species'_gain_of_bader_electrons_with_the_hole": 0.08, "correction_for_the_hole's_images_already_included_eV": 2.53}}, {"line": "C 1s", "atom": "C5", "which_is": "C in C6H14NSi, bonded to 2 H and 2 C", "atoms_like_it_with_itself": 2, "bond_lengths_ang": {"H": [1.09, 1.09], "C": [1.53, 1.53]}, "height_over_the_clean_face's_outermost_heavy_atom_ang": -0.6, "binding_energy_eV": {"r²SCAN": 290.31, "HSE06": 290.34, "PBEsol": 290.32}, "shifts": [{"from": "free SiMe3(NC4H8)'s C bonded to 2 H and 2 C", "eV": {"r²SCAN": -0.09, "HSE06": -0.09, "PBEsol": -0.15}, "initial-state_part_in_r²SCAN_eV": 0.6, "final-state_part_in_r²SCAN_eV": -0.69}], "in_r²SCAN": {"bader_charge_without_and_with_the_hole_e": [0.04, -1.06], "species'_gain_of_bader_electrons_with_the_hole": 0.06, "range_of_the_like_atoms'_initial-state_shifts_from_this_one_eV": [0.0, 0.1], "correction_for_the_hole's_images_already_included_eV": 2.34}}, {"line": "O 1s", "atom": "O6", "which_is": "surface O bonded to Si, and to Si of the species", "atoms_like_it_with_itself": 1, "bond_lengths_ang": {"Si": [1.6], "species Si": [1.64]}, "height_over_the_clean_face's_outermost_heavy_atom_ang": -0.4, "binding_energy_eV": {"r²SCAN": 537.82, "HSE06": 537.77, "PBEsol": 537.81}, "shifts": [{"from": "the substrate's own line", "eV": {"r²SCAN": -0.39, "HSE06": -0.4, "PBEsol": -0.35}, "initial-state_part_in_r²SCAN_eV": -0.36, "final-state_part_in_r²SCAN_eV": -0.03}], "in_r²SCAN": {"bader_charge_without_and_with_the_hole_e": [-1.63, -0.91], "correction_for_the_hole's_images_already_included_eV": 2.34}}], "agreement_of_the_functionals": {"shifts_whose_sign_they_agree_on": 5, "shifts_whose_sign_they_disagree_on": 0, "other_shifts_within_0.1_eV_of_zero_in_one_or_more": 2, "their_mean_span": "0.09 eV, or 12% of the shifts' mean size"}, "clean_face's_top_atoms'_binding_energies_in_r²SCAN_eV": ["O bonded to H and Si, 0.0 Å deep: 537.80", "O bonded to H and Si, 0.4 Å deep: 538.92", "Si bonded to 4 O, 1.7 Å deep: 108.88", "O bonded to 2 Si, 2.8 Å deep: 538.15"], "structure": {"about": "In Å, with z along the outward normal. The atoms with lines are numbered, and the rest of the species and the slab's nearest atoms follow.", "cell_ang": [[12.048, 0.0, 0.0], [-0.184, 12.041, 0.0], [0.0, 0.0, 24.0]], "atoms": ["Si1 0.00 0.00 0.00", "N2 0.93 1.35 -0.65", "C3 1.85 0.97 -1.77", "C4 -1.41 0.66 1.00", "C5 3.17 1.70 -1.50", "O6 -0.53 -0.86 -1.29", "H -2.06 1.31 0.41", "H -2.03 -0.16 1.37", "H -1.05 1.23 1.86", "C 1.09 -1.14 0.97", "H 1.99 -1.42 0.41", "H 1.41 -0.70 1.92", "H 0.55 -2.06 1.21", "C 2.78 2.82 -0.54", "C 1.72 2.15 0.33", "H 3.62 3.21 0.04", "H 2.33 3.66 -1.09", "H 3.63 2.06 -2.42", "H 3.89 1.03 -1.01", "H 1.39 1.28 -2.70", "H 2.00 -0.11 -1.82", "H 2.21 1.51 1.08", "H 1.07 2.86 0.84", "Si -1.43 -1.06 -2.60", "H 0.01 2.56 -1.15", "O 2.07 2.77 -4.52", "H -2.40 3.10 -1.25", "O -1.00 0.04 -3.70", "O -1.17 -2.58 -3.18", "O -0.62 3.37 -1.31", "O -2.99 -0.80 -2.27", "O 2.28 0.10 -4.90", "H -4.19 1.92 -1.05", "Si 1.63 1.49 -5.47", "O -4.50 1.00 -0.93", "O 0.52 5.83 -1.66", "O 2.29 5.37 -3.43", "O -3.33 3.27 -1.48", "O 0.02 1.47 -5.56", "O 3.27 -2.24 -3.83", "Si -0.49 4.67 -2.25", "Si 2.33 -1.54 -4.96", "Si 1.51 4.30 -4.39", "O 0.02 4.27 -3.77", "Si 1.48 6.61 -2.72", "O -5.52 -1.06 -2.16"]}, "run_times": ["the ground state of a slab in VASP, in PBEsol and then r²SCAN and then HSE06, with its answer to a field (122 atoms): 1,420 s on 16 vCPUs (AMD EPYC).", "a core hole of a slab in VASP, in PBEsol and then r²SCAN and then HSE06, 6 runs (122 atoms): 400 to 652 s each on 16 vCPUs (AMD EPYC, Intel Xeon)."]}